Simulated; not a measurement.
{"film": "amorphous In–Ga–Zn oxide (In:Ga:Zn = 4:2:3)", "defect": "one H in an oxygen vacancy", "method": "Plane-wave PAW DFT in VASP 6.6.1, with the potentials In_d, Ga_d_GW, Zn, O and H, at 450 eV, in a periodic amorphous cell of about 72 metal atoms, made self-consistent at the one k-point (¼, ¼, ¼). Each run begins with a rough one in PBEsol, which in a charged cell gives a BRMIX warning, as it starts from neutral atoms. Every run is a single point at a structure that r²SCAN relaxed in our DFT code, in a cell that a learned potential had quenched. A defect's structure is a minimum from a search about one site. It needn't be the lowest there, nor its charge the stable one. The cell has one defect for about 100 O, and a uniform background cancels any charge. Its O are matched to the perfect film's by the least movement, which also names any vacant site, and a distance from the defect is from the nearest of that site and its H. r²SCAN and LAK are meta-GGAs, and HSE06 is a screened hybrid. A quadrupole coupling, as NMR sees it, is C_Q = eQV_zz/h, where V_zz is the largest principal value in size of the electric field gradient at the nucleus, with the atoms at rest and no spin. η is that tensor's asymmetry, from 0 to 1, and near 1 the sign of C_Q means little. Q is 2.85783 for ²H, −25.58 for ¹⁷O, 772 for ¹¹⁵In, 107 for ⁷¹Ga and 122 for ⁶⁷Zn, in mb (Pyykkö, Mol. Phys. 116, 1328, 2018), the last good to 8%. The cores are frozen, so their polarisation is left out. The atoms described are any H, any hydroxyl's O, the nearest metal to any H on metal and, where electrons are trapped, the nearby metal or pair of metals whose spheres gain most s electrons in r²SCAN. Beside an H, those must also match the metals that hold the electrons in our DFT code. If that leaves no O or no metal, the most changed one is added, which is that within 4 Å whose 1s level the defect moves most, up or down. In, Ga and Zn count as bonded to O within 2.65, 2.35 and 2.5 Å, and to H within 2.45, 2.2 and 2.25, and H to O within 1.3.", "film's_making": "The film is modelled by 6 cubic, periodic and stoichiometric cells of 168 atoms, with no surface and no hydrogen of their own. A learned potential cooled each from a melt, at 10 K/ps from 1,900 to 700 K, at no pressure. 2 more of this film's cells were dropped for beginning to crystallise. r²SCAN relaxed the cells to zero pressure, though a cube keeps a shear stress of about 1 GPa, and aged them: it put a vacancy (neutral, and +2) or a proton at each O, or a hydride beside each metal atom, relaxed, undid that and relaxed again, and kept any form that was over 0.04 eV lower with no O–O or metal–metal bond. A wider search can still find lower ones. A sputtered or ALD film isn't made so, and its structure may differ.", "known_errors": "Against PySCF's r²SCAN with all electrons in 11 small molecules, the gradients at In, Ga and Zn were on average 10 to 12% too small with the usual potentials, and 2 to 4% with semicore ones, which free the next s and p shells. With either they were about 4% too small at O, and 3% too large at H. In four cells of amorphous InGaZnO₄, semicore potentials raised In's by 10%, Ga's by 9% and Zn's by 4%. No value here is corrected for that. In five defects' cells with the usual potentials, a cutoff of 600 eV or four k-points moved an element's in r²SCAN by under 1% on average. No larger cell was tried, and no second code has repeated a film.", "lab_check": "Against seven measured couplings of Zn, Ga and O in crystalline oxides and hydroxides, r²SCAN's median miss was 20%, which misses our bar of 15%, LAK's 20% and HSE06's 18%. r²SCAN's were 20 to 26% too small at three Ga, 43% at the one Zn, and up to 17% too large at three O. With semicore potentials, which we tried afterwards, its median miss was 18%. We found none at In or H, or in a film.", "series": "Quadrupole couplings: single H atoms in oxygen vacancies in amorphous In–Ga–Zn oxide (In:Ga:Zn = 4:2:3)", "cell": {"name": "cell 6, site 136", "atoms_with_no_defect": "In32 Ga16 Zn24 O96", "side_Å": 13.03, "film's_density_g/cm³": 6.04}, "charge": "+1", "hydrogen_is": "H on metal", "metals_about_the_vacant_site_in_the_perfect_film": "InGaZn", "atoms_within_4_Å_of_the_defect_or_described_below,_by_their_numbers_in_this_cell,_xyz_in_Å": "the vacant site: 0.13 0.01 -0.35; H 167: 0.00 0.00 0.00; Ga 44: -1.58 0.36 -0.18; In 0: 1.55 0.47 1.17; Zn 71: 0.65 -1.46 -2.14; O 106: 1.29 1.50 -2.18; O 115: -2.38 -0.95 -1.14; O 113: -0.09 -2.75 -0.97; O 142: -1.84 2.05 -0.84; O 109: 2.20 -1.53 1.07; O 162: 0.26 1.64 2.41; O 91: -2.52 0.62 1.39; O 140: 2.91 1.55 0.14; In 31: -0.07 3.01 -1.52; Zn 60: 0.95 -2.97 0.83; O 79: 2.54 -1.36 -2.17; In 19: -2.11 -2.79 -0.18; O 94: -0.08 -0.96 -3.80; In 28: 3.37 1.32 -1.92; O 81: -0.87 -3.49 1.44; In 14: -1.78 1.33 3.23; In 13: 0.45 1.19 -4.11", "nuclei": [{"nucleus": "²H of atom 167", "is": "an H on metal", "neighbours_(and_how_many_O_each_metal_has)": "Ga at 1.63 Å (3 O), In at 2.00 Å (4 O); nearest O at 2.80 and 2.88 Å", "C_Q_MHz": {"r²SCAN": 0.078, "LAK": 0.081, "HSE06": 0.079}, "η": {"r²SCAN": 0.18, "LAK": 0.18, "HSE06": 0.18}}, {"nucleus": "¹⁷O of atom 113", "is": "the most changed O within 4 Å", "neighbours_(and_how_many_O_each_metal_has)": "Zn at 1.89 Å (3 O), Zn at 1.99 Å (4 O), Zn at 2.09 Å (4 O), In at 2.17 Å (5 O)", "from_the_defect_Å": 2.84, "in_the_perfect_film": "Zn at 1.93 Å (4 O), Zn at 1.97 Å (4 O), Zn at 2.06 Å (4 O), In at 2.14 Å (5 O)", "moved_from_there_Å": 0.07, "in_the_perfect_film_in_r²SCAN": {"C_Q_MHz": -1.74, "η": 0.66}, "C_Q_MHz": {"r²SCAN": -1.69, "LAK": -1.62, "HSE06": -1.75}, "η": {"r²SCAN": 0.75, "LAK": 0.71, "HSE06": 0.75}}, {"nucleus": "⁷¹Ga of atom 44", "is": "the nearest metal to an H on metal", "neighbours": "O at 1.81, 1.84 and 1.85 Å; H at 1.63 Å; nearest metal Zn at 2.79 Å", "from_the_defect_Å": 1.63, "in_the_perfect_film": "O at 1.80, 1.82, 1.86 and 1.86 Å; nearest metal Zn at 2.78 Å", "moved_from_there_Å": 0.1, "in_the_perfect_film_in_r²SCAN": {"C_Q_MHz": 15.1, "η": 0.21}, "C_Q_MHz": {"r²SCAN": -11.3, "LAK": -11.3, "HSE06": -12.0}, "η": {"r²SCAN": 0.4, "LAK": 0.38, "HSE06": 0.35}}], "other_atoms_within_4_Å": {"columns": "the atom (and its neighbours), its distance from the defect in Å, C_Q in MHz in the perfect film in r²SCAN, the same here in r²SCAN, LAK and HSE06, and η here in r²SCAN", "rows": ["In 0 (4 O and 1 H, was 5 O) 2.00 -122 117 118 129 0.41", "Zn 71 (3 O, was 4 O) 2.37 10.7 53.1 54.1 53.4 0.08", "O 106 (In3) 2.63 6.24 4.73 4.38 4.96 0.68", "O 115 (In2Ga) 2.80 4.62 4.61 4.33 4.84 0.36", "O 142 (In2GaZn) 2.88 1.63 2.49 2.34 2.64 0.22", "O 109 (In3Zn) 2.89 1.04 -1.33 -1.18 -1.42 0.83", "O 162 (In2Ga) 2.92 4.15 4.43 4.09 4.68 0.06", "O 91 (InGaZn2) 2.94 2.51 2.56 2.36 2.70 0.91", "O 140 (In2Zn) 3.22 4.67 5.05 4.61 5.31 0.64", "In 31 (5 O) 3.23 -126 -135 -132 -144 0.98", "Zn 60 (4 O) 3.23 -21.0 -21.5 -21.8 -22.3 0.72", "O 79 (InGaZn) 3.32 3.45 2.38 2.20 2.55 0.18", "In 19 (5 O) 3.51 168 158 156 167 0.93", "O 94 (In2Zn2) 3.59 2.27 2.50 2.29 2.65 0.34", "In 28 (5 O) 3.83 206 212 210 224 0.77", "O 81 (InZn3) 3.87 -1.84 -1.64 1.64 -1.60 0.97", "In 14 (6 O) 3.92 -155 188 186 197 0.78", "In 13 (6 O) 3.96 -111 -107 -106 -113 0.12"]}, "run_times": ["r²SCAN ground state, with core levels and field gradients, in VASP, 2 runs (168 atoms): 496 to 968 s each on 16 vCPUs (AMD EPYC).", "LAK ground state, with core levels and field gradients, in VASP (168 atoms): 1,357 s on 16 vCPUs (AMD EPYC).", "HSE06 ground state, with core levels and field gradients, in VASP (168 atoms): 3,126 s on 16 vCPUs (AMD EPYC)."]}